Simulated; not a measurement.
{"material": "amorphous As₂₇Se₄₇Te₁₈S₈", "family": "infrared chalcogenide glasses", "design": {"base": "Se", "second": "Te", "second_percent": 18, "third": "As", "third_percent": 27, "fourth": "S", "fourth_percent": 8}, "nominal_atomic_percent": {"As": 27.0, "S": 8.0, "Se": 47.0, "Te": 18.0}, "method": "A learned potential (a NEP) cooled 6 melts of about 100 atoms (starting temperature 1200 K) at 0.7 K/ps, under 0.3 GPa, and another, PET-MAD, annealed them. r²SCAN+rVV10 then relaxed each glass's atoms and volume at 0 K. The melts were cooled under a load, which was chosen to bring six trial glasses near their measured densities. So fast a quench leaves more disorder than a real glass has, and the composition may really crystallise or unmix. VASP then calculated the cells in r²SCAN+rVV10 at one k-point, without spin. A cell counts as relaxed if no force is over 0.15 eV/Å. A learned potential proposes how the ions follow a strain or a field, and directions in which it slides are pinned. That can leave one cell's modulus a fifth too high. The moduli are Voigt's averages, an upper bound. Neighbours are counted within 0.4 Å of the sum of their covalent radii but not across four-membered rings, and their means are over the atoms. The mean bond length averages each kind of bond's median. The formation energy is from the elements' crystals and molecules, whose runs had their own cutoff and k-meshes, with no correction. The electrons' responses are plain r²SCAN's. The spectrum is of independent electrons on a finer mesh, with the empty bands raised by HSE06's shift. Tauc's line is fitted where α is 100,000 to 400,000 per cm. The index is at 1550 nm, from that spectrum alone. The index leaves out the defects' absorption, below the Tauc gap or under 0.25 eV in r²SCAN. A nearly gapless cell's index can be a fifth from the others'.", "check_against_measurements": {"summary": "Against measurements on chalcogenide films and glasses, this method's mean error, and its root-mean-square error in a change, were: density 3% low and 4% (32 cases, and 1 with no value); Young's modulus 14% low and 20% (32 cases); index 7% high and 11% (18 cases); dielectric constant κ 4% high and 24% (8 cases, and 2 with no value); Tauc gap 22% low and 29% (27 cases). Over amorphous materials of all sorts, they were 1% high and 2% for 50 bond lengths, and 1% high and 13% for 53 coordination numbers. Between like materials the Tauc gap did no better than predicting no change. There were too few cases to judge dielectric constant κ. No formation energy or thermal conductivity was compared.", "properties": {"density": {"bar": "met", "least_change_taken_as_resolved": "10%"}, "Young's modulus": {"bar": "missed, with an error in a change of 20%, against a bar of 13% and 44% for predicting no change", "least_change_taken_as_resolved": "22%"}, "refractive index": {"bar": "missed, with an error in a change of 11%, against a bar of 3.5% and 22% for predicting no change", "least_change_taken_as_resolved": "13%"}, "mean bond length": {"bar": "missed, with an error in a change of 2.7% among films, against a bar of 2% and 22% for predicting no change", "least_change_taken_as_resolved": "4%"}, "mean coordination number": {"bar": "missed, with an error in a change of 13% (15% among films), against a bar of 10% and 69% for predicting no change", "least_change_taken_as_resolved": "17%"}}, "failed": {"Tauc gap, between like materials": "an error in a change of 29%, against a bar of 9% and 24% for predicting no change"}}, "remarks": ["Tauc's line is fitted to the cells' mean r²SCAN spectrum of independent electrons, raised by that much, where α is 100,000 to 400,000 cm⁻¹."], "density_g_per_cm3": {"mean": 4.581, "standard_error": 0.009, "cells": 5}, "youngs_modulus_gpa": {"mean": 16.288, "standard_error": 0.499, "cells": 5}, "refractive_index": {"mean": 3.119, "standard_error": 0.008, "cells": 3}, "static_dielectric_constant": {"mean": 13.775, "standard_error": 0.444, "cells": 3}, "tauc_gap_ev": {"mean": 1.213, "standard_error": 0.019, "cells": 3}, "mean_coordination": {"mean": 2.305, "standard_error": 0.018, "cells": 5}, "mean_bond_length_angstrom": {"mean": 2.465, "standard_error": 0.002, "cells": 5}, "formation_energy_ev_per_atom": {"mean": 0.011, "standard_error": 0.003, "cells": 5}, "reuss_lower_bound_on_youngs_modulus_gpa": 14.687, "neighbours": {"As": {"As": {"number": 0.06, "median_distance_angstrom": 2.527}, "S": {"number": 0.493, "median_distance_angstrom": 2.278}, "Se": {"number": 2.299, "median_distance_angstrom": 2.43}, "Te": {"number": 0.149, "median_distance_angstrom": 2.675}}, "S": {"As": {"number": 1.65, "median_distance_angstrom": 2.278}, "S": {"number": 0.05, "median_distance_angstrom": 2.038}, "Se": {"number": 0.15, "median_distance_angstrom": 2.208}, "Te": {"number": 0.15, "median_distance_angstrom": 2.408}}, "Se": {"As": {"number": 1.316, "median_distance_angstrom": 2.43}, "S": {"number": 0.026, "median_distance_angstrom": 2.208}, "Se": {"number": 0.188, "median_distance_angstrom": 2.357}, "Te": {"number": 0.466, "median_distance_angstrom": 2.582}}, "Te": {"As": {"number": 0.222, "median_distance_angstrom": 2.675}, "S": {"number": 0.067, "median_distance_angstrom": 2.408}, "Se": {"number": 1.211, "median_distance_angstrom": 2.582}, "Te": {"number": 0.711, "median_distance_angstrom": 2.799}}}, "spectrum": {"note": "Near and below the gap it includes the defect states that so fast a quench leaves.", "photon_energy_ev": [0.2, 0.7, 1.2, 1.7, 2.2, 2.7, 3.2, 3.7, 4.2], "epsilon_2": [0.0, 0.074, 1.601, 2.568, 5.898, 8.909, 10.334, 10.485, 9.965]}, "notes_on_the_results": {"remarks": ["Cell 4 gave no relaxation. The relaxation stalled.", "HSE06's highest filled and lowest empty levels at Γ, which may be a defect's, lie 1.22, 0.74, 1.11 eV apart in the cells. It puts the six levels on each side of the gap 0.45 eV further apart, on average, than r²SCAN does.", "The cells' own indices are 3.113, 3.136, 3.109, and those cells' mean density is 4.583 g/cm³."]}, "run_times": ["melt and quench on a learned NEP in LAMMPS, and an anneal on PET-MAD-S 1.6, 6 runs (98 to 102 atoms): 993 to 1,487 s each on 4 vCPUs (AMD EPYC).", "r²SCAN+rVV10 relaxation in VASP, 6 runs (98 to 102 atoms): 1,087 to 4,787 s each on 16 vCPUs (AMD EPYC).", "r²SCAN response to a field in VASP, 3 runs (98 to 102 atoms): 1,884 to 4,282 s each on 16 vCPUs (AMD EPYC).", "r²SCAN+rVV10 force constants in VASP, 3 runs (98 to 102 atoms): 592 to 766 s each on 16 vCPUs (AMD EPYC, Intel Xeon).", "r²SCAN+rVV10 elastic constants in VASP, 5 runs (98 to 102 atoms): 830 to 1,469 s each on 16 vCPUs (AMD EPYC, Intel Xeon).", "HSE06 levels in VASP, 3 runs (98 to 102 atoms): 290 to 440 s each on 16 vCPUs (AMD EPYC, Intel Xeon).", "r²SCAN optical spectrum in VASP, 3 runs (98 to 102 atoms): 574 to 1,052 s each on 16 vCPUs (AMD EPYC, Intel Xeon)."]}